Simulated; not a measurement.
{"formula": "Hf3Ni2Au3", "space_group": "P-62m", "property": "electric field gradients and quadrupole couplings", "method": {"name": "r²SCAN", "program": "our DFT code", "known_error": "These runs use's own PAW data, which differ from the ground state's."}, "notes": ["The gradients are for atoms at rest. Vzz is the tensor's principal value of largest size. A coupling is the size of eQVzz/h, for the isotope's tabulated quadrupole moment Q (Stone, IAEA, INDC(NDS)-0833, 2021).", "Spin–orbit coupling is left out, which can move the gradients at and beside Hf and Au. In our tests it moved some heavy elements' by next to nothing, and Bi's in Bi₂Se₃ by over half."], "caution": "Some of these results are doubtful; see the notes after them.", "structure": {"cell": {"a": 6.889, "c": 3.313}, "sites": [["Hf", "3f", 0.4125, 0, 0], ["Ni", "2d", "1/3", "2/3", 0.5], ["Au", "3g", 0.7581, 0, 0.5]], "relaxed_in": "r²SCAN", "starting_structure": "a guess, made by putting other elements into another crystal's structure, and relaxing or resizing it with learned potentials"}, "values": {"sites": {"Hf": {"Vzz_1e21_V_per_m2": 10.3, "asymmetry": 0.61, "isotope": "177Hf", "quadrupole_coupling_size_MHz": 836, "highest_NQR_line_MHz": 172}, "Ni": {"Vzz_1e21_V_per_m2": 5.0, "asymmetry": 0.0, "isotope": "61Ni", "quadrupole_coupling_size_MHz": 19.6, "highest_NQR_line_MHz": 9.8}, "Au": {"Vzz_1e21_V_per_m2": 29.2, "asymmetry": 0.55, "Vzz_axis": "along c", "isotope": "197Au", "quadrupole_coupling_size_MHz": 386, "highest_NQR_line_MHz": 203}}}, "ground_state": {"method": "r²SCAN", "program": "our DFT code", "energy_above_hull_meV_per_atom": 1, "magnetic_order": "none"}, "notes_on_the_results": {"notes": ["By Löwdin's projections in our DFT code, Au's d orbitals hold 9.54 electrons, and dxy + dx²−y² − (dxz + dyz)/2 − dz² is −0.03, with z along the axis of Vzz. These counts move charge from anions to cations, so they compare only between sites with like neighbours, and to about 0.03 electron. A positive imbalance makes Vzz more positive, but uneven p orbitals, which aren't counted, often outweigh it.", "The gradient at Au is less sure than the known error says. Those of linear gold(I) were 11 to 38% too small, and those of square-planar gold(III) up to 1.9 mm/s off, most of all where the measured one is near zero.", "The gradient at Ni is less sure than the known error says. In our repeats of gradients over 0.3 × 10²¹ V/m² that passed our other checks, our DFT code's and VASP's sizes differed by over a quarter at 17 of 48 sites of Ni, against 4% of the sites of most other elements.", "At Hf and Ni, a coarser mesh of k-points may change the gradient by up to a quarter, or by 0.04 × 10²¹ V/m² where it is small."]}, "run_times": {"this_property": ["Our DFT code, r²SCAN single point with electric field gradients (8 atoms, 3,600 k-points): 3.2 min on 4 vCPUs (Intel Xeon).", "Our DFT code, r²SCAN single point with electric field gradients on a coarser k-mesh as a check (8 atoms, 1,900 k-points): 48 s on 4 vCPUs (Intel Xeon).", "Our DFT code, r²SCAN single point (8 atoms, 735 k-points): 43 s on 4 vCPUs (AMD EPYC).", "Together these used 19 vCPU-minutes."]}}